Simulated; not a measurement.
{"formula": "K2Li2ThSe4", "space_group": "C2/m", "property": "band gap", "method": {"name": "HSE06, without phonons or spin–orbit coupling, but for the values that name the coupling", "program": "dft", "known_error": "In our tests on 150 semiconductors to which it gave 1 to 4 eV, HSE06 missed the measured gap by 0.3 eV on average, and was up to about 1 eV too narrow in ionic ones."}, "notes": ["The change that spin–orbit coupling makes to the gap is from HSE06 made self-consistent with it.", "In our tests on 16 gaps under 4 eV, HSE06 with the coupling was 0.2 eV narrower than measured on average, and it can be 1 eV narrower in an ionic crystal.", "Coordinates of k are in the reciprocal axes of the conventional cell."], "structure": {"cell": {"a": 15.486, "b": 4.279, "c": 7.764, "beta": 110.66}, "sites": [["K", "4i", 0.1387, 0, 0.5633], ["Li", "4i", 0.316, 0, 0.01], ["Th", "2a", 0, 0, 0], ["Se", "4i", 0.1994, 0, 0.1786], ["Se", "4i", 0.4822, 0, 0.2421]], "relaxed_in": "r²SCAN+rVV10", "starting_structure": "a calculated one from the Alexandria database"}, "values": {"band_gap_eV": 2.94, "gap_type": "direct", "valence_top_at": "zone-boundary point k = (1, 0, 0)", "conduction_bottom_at": "zone-boundary point k = (1, 0, 0)", "least_direct_gap_eV": 2.94, "band_gap_with_spin_orbit_eV": 2.86, "gap_type_with_spin_orbit": "indirect, but nearly direct", "least_direct_gap_with_spin_orbit_eV": 2.88}, "ground_state": {"method": "r²SCAN+rVV10", "program": "dft", "energy_above_hull_meV_per_atom": 12, "band_gap_eV": 2.59, "band_gap_with_spin_orbit_eV": 2.52, "magnetic_order": "none"}, "run_times": {"this_property": ["HSE06 single point with band energies, 2 runs (9 atoms): 14 s (48 k-points, bands at 5 k-points) and 18 s (16 k-points, bands at 2 k-points) on 16 vCPUs (AMD EPYC).", "HSE06+SOC single point with band energies (9 atoms, 16 k-points, bands at 2 k-points): 48 s on 16 vCPUs (AMD EPYC).", "Together these used 21 vCPU-minutes."]}}